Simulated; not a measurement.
{"formula": "NbOF3", "space_group": "Cmcm", "property": "band gap under pressure", "method": {"name": "r²SCAN+rVV10, from cells of slightly less and more volume with the shape and atoms relaxed, at 0 K", "program": "dft", "known_error": "In our tests of r²SCAN on nine mostly stiff crystals without moments, the gap's dE/d ln V was on average 1.0 eV from the measured one and its dE/dP 7 meV per GPa, though a soft crystal's error per GPa can be many times that."}, "notes": ["Its molecules, chains or layers are only weakly bound to one another, so the modulus, and any slope per GPa, is rough.", "The remaining notes are on the crystal's structure and ground state.", "In a wide-gap oxide of Ti, V, Nb, Ta, Mo or W, the gap in r²SCAN+rVV10 is typically 0 to 15% below the measured edge of absorption, by our tests."], "caution": "Some of these results are doubtful; see the notes after them.", "structure": {"cell": {"a": 8.184, "b": 5.575, "c": 5.615}, "sites": [["Nb", "4c", 0, 0.2236, 0.25], ["O", "4a", 0, 0, 0], ["F", "4b", 0, 0.5, 0], ["F", "8g", 0.224, 0.2902, 0.25]], "relaxed_in": "r²SCAN+rVV10", "starting_structure": "a calculated one from the Open Quantum Materials Database"}, "values": {"gap_slope_with_pressure_meV_per_GPa": -2.0, "gap_slope_with_log_volume_eV": 0.08, "least_direct_gap_slope_with_log_volume_eV": 0.08, "hydrostatic_bulk_modulus_GPa": 40.7}, "ground_state": {"method": "r²SCAN+rVV10", "program": "dft", "energy_above_hull_meV_per_atom": 0, "band_gap_eV": 3.05, "magnetic_order": "none"}, "notes_on_the_results": {"notes": ["With 2% less and more volume (steps of 0.02 in ln V), and the shape and atoms relaxed, the pressure changes by +0.90 and −0.73 GPa, which is a bulk modulus of 40.7 GPa. Each 1% of volume changes a by 0.84%, b by 0.10% and c by 0.06%.", "The r²SCAN+rVV10 gap changes by −2 meV when squeezed and by +1 meV when stretched, so dE/d ln V is 0.08 eV and dE/dP is −2.0 meV per GPa.", "The gap stays direct, so the least direct gap has nearly the same slope.", "A slope of under 1 eV in the volume is within the method's error, so even its sign is unsure."]}, "run_times": {"this_property": ["r²SCAN+rVV10 relaxation in a fixed cell, 6 runs (10 atoms, 300 k-points): from 6 s (3 steps) to 9 s (2 steps) on 16 vCPUs (AMD EPYC), summing to 48 s.", "r²SCAN+rVV10 single point with band energies, 3 runs (10 atoms, 72 k-points): from 13 s (bands at 45 k-points) to 14 s (bands at 52 k-points) on 4 vCPUs (AMD EPYC), summing to 40 s.", "Together these used 15 vCPU-minutes."]}}